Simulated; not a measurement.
{"formula": "Y3ReO8", "space_group": "P2_1/c", "property": "relaxed structure and formation energy", "method": {"name": "r²SCAN", "program": "dft", "known_error": "On oxides and halides in our tests, it missed measured formation enthalpies by 0.07 eV per atom and volumes by 1% on average. Its competing phases and elements may have used any of our builds. Put on one zero, their energies agreed within 0.13 meV per atom in nine of ten, but about one magnetic run in fifty ended in another state."}, "notes": ["The values with spin–orbit coupling rest on a further run, with no atom moved. All the others leave it out.", "The hull is built from a list of measured and predicted phases of these elements, in the same method. Most of those were relaxed by a learned potential and then loosely by DFT, which in a few left the potential's cell as it was.", "In our tests the cohesive energies of 22 transition metals missed by 0.4 eV per atom on average, and a compound carries its elements' errors in proportion.", "A label such as Y1 counts that element's sites, in the structure's order.", "The formation energy is relative to hcp Y (ferromagnetic in r²SCAN, unlike the real metal; the moments lower that metal by about 40 meV per Y atom), hcp Re and O₂ molecules.", "The gap in r²SCAN is typically 20 to 30% too narrow, by our tests."], "caution": "Some of these results are doubtful; see the notes after them.", "values": {"formation_energy_eV_per_atom": -3.131, "energy_above_hull_meV_per_atom": 0, "cohesive_energy_eV_per_atom": 6.68, "band_gap_eV": 2.11, "gap_is_direct": false, "least_direct_gap_eV": 2.16, "density_g_per_cm3": 6.66, "volume_Å3_per_atom": 12.06, "magnetic_order": "none", "formation_energy_with_spin_orbit_eV_per_atom": -3.125, "band_gap_with_spin_orbit_eV": 2.06, "least_direct_gap_with_spin_orbit_eV": 2.06, "dimensions_of_bonding": 3, "is_polar": false, "nearest_neighbours_Å": {"Re–O": 1.79, "Y–O": 2.18}, "neighbours": {"Y1 and Y2": "8 O at 2.18 to 2.56 Å [more O from 3.05 Å]", "Y3": "8 O at 2.30 to 2.56 Å [1 more O at 3.13 Å]", "Re": "6 O at 1.79 to 1.95 Å [ReO₆ octahedron, angles 84 to 96°]", "O1": "1 Re at 1.79 Å and 2 Y at 2.52 and 2.55 Å", "O2, O4, O6 and O8": "1 Re at 1.87 to 1.95 Å and 3 Y at 2.33 to 2.56 Å", "O3": "1 Re at 1.84 Å and 2 Y at 2.24 and 2.27 Å", "O5": "4 Y at 2.23 to 2.37 Å", "O7": "4 Y at 2.18 to 2.36 Å"}, "shortest_distances_of_other_pairs_Å": {"Y–Re": 3.3, "Y–Y": 3.37}, "lowest_mixture_of_other_formulas": [{"formula": "Y2O3", "space_group": "Ia-3", "share_of_atoms": 0.556, "formation_energy_eV_per_atom": -3.871, "structure_is_from": "the Materials Project"}, {"formula": "YRe3O12", "space_group": "P6_3/m", "share_of_atoms": 0.444, "formation_energy_eV_per_atom": -2.149, "structure_is_by_analogy": true}], "energy_above_that_mixture_meV_per_atom": -25}, "measured": ["Measured at an unlisted temperature: a = 7.196 Å, b = 6.045 Å, c = 14.391 Å and β = 112.08° (Baud et al., Journal of Solid State Chemistry, 1981; COD 1001096). The relaxed volume is 0.2% smaller. In the measured cell, the relaxed fractional coordinates put every atom within 0.23 Å of its measured place.", "Measured: volume 12.09 Å³/atom (diffraction)."], "structure": {"cell": {"a": 7.203, "b": 5.998, "c": 14.389, "beta": 111.35}, "sites": [["Y", "4e", 0.1069, 0.1893, 0.1667], ["Y", "4e", 0.3385, 0.7003, 0.0548], ["Y", "4e", 0.4054, 0.7421, 0.2981], ["Re", "4e", 0.179, 0.2452, 0.41], ["O", "4e", 0.0241, 0.1978, 0.9805], ["O", "4e", 0.0324, 0.7039, 0.7132], ["O", "4e", 0.121, 0.553, 0.9113], ["O", "4e", 0.2512, 0.5443, 0.4043], ["O", "4e", 0.312, 0.0281, 0.673], ["O", "4e", 0.3323, 0.1474, 0.33], ["O", "4e", 0.3521, 0.5282, 0.6576], ["O", "4e", 0.4147, 0.195, 0.5197]], "relaxed_in": "r²SCAN", "before_relaxation": {"source": "a measured one from the Crystallography Open Database", "space_group": "P2_1/c", "cell": {"a": 7.196, "b": 6.045, "c": 14.391, "beta": 112.08}, "sites": [["Y", "4e", 0.0917, 0.1571, 0.1684], ["Y", "4e", 0.3507, 0.7235, 0.0505], ["Y", "4e", 0.4032, 0.7447, 0.3029], ["Re", "4e", 0.1785, 0.2329, 0.4126], ["O", "4e", 0.0089, 0.1826, 0.9742], ["O", "4e", 0.0403, 0.7078, 0.7174], ["O", "4e", 0.0986, 0.5618, 0.9115], ["O", "4e", 0.2707, 0.5342, 0.4058], ["O", "4e", 0.2968, 0.0179, 0.6709], ["O", "4e", 0.3266, 0.138, 0.3324], ["O", "4e", 0.3596, 0.5252, 0.6633], ["O", "4e", 0.4169, 0.1789, 0.5234]]}}, "notes_on_the_results": {"notes": ["DFT reaches this structure both by itself and after a learned potential has taken the relaxation's first steps. No distortion of lower symmetry was looked for, except any that an order of spins or orbitals brings, so the crystal may be unstable against one.", "Through its 8 O, Y1 shares faces with 2 Y, edges with 2 Y and 2 Re, and corners with 6 Y and 2 Re. Through its 8 O, Y2 shares faces with 2 Y, edges with 3 Y and 2 Re, and corners with 4 Y and 2 Re. Through its 8 O, Y3 shares faces with 2 Y, edges with 6 Y, and corners with 2 Y and 4 Re. Through its 6 O, Re shares edges with 4 Y, and corners with 8 Y.", "Learned potentials relaxed some other structures of this formula and put them higher, and DFT didn't calculate them, so one may still be lower. The nearest is in space group Cmcm, and is estimated to lie about 35 meV per atom higher.", "The relaxed crystal is itself among the listed phases, one from the Materials Project, and the Materials Project or the COD lists a sample in its space group.", "No moments survive from a start with parallel spins.", "The band gap is indirect, from Γ to the zone-boundary point k = (0.5, 0, 0). The least direct gap lies at the zone-boundary point k = (0.5, 0, 0). Here k is in the reciprocal axes of the conventional cell."]}, "run_times": {"relaxation_and_ground_state": ["The learned potential PET-MAD, first guess at the structure, which DFT may not use (48 atoms): 24 s on 4 vCPUs (AMD EPYC).", "r²SCAN single point, 3 runs (48 atoms): from 12 s (18 k-points, spin-polarised) to 18 s (64 k-points) on 16 vCPUs (AMD EPYC), summing to 45 s.", "r²SCAN single point (48 atoms, 12 k-points): 18 s on 4 vCPUs (AMD EPYC).", "r²SCAN relaxation, 2 runs (48 atoms, 18 k-points, 6 steps): 17 to 18 s each on 16 vCPUs (AMD EPYC).", "r²SCAN single point with band energies, 2 runs (48 atoms, 18 k-points): 23 s (bands at 50 k-points) and 41 s (bands at 88 k-points) on 16 vCPUs (AMD EPYC).", "r²SCAN+SOC single point with band energies (48 atoms, 12 k-points, bands at 13 k-points): 41 s on 16 vCPUs (AMD EPYC).", "Together these used 52 vCPU-minutes."]}}